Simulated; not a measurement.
{"formula": "PtTi2Se6", "space_group": "C2/m", "property": "relaxed structure and formation energy", "method": {"name": "r²SCAN+rVV10", "program": "dft", "known_error": "On layered crystals in our tests, it missed measured formation enthalpies by 0.08 eV per atom and volumes by 1.9% on average. Its competing phases and elements may have used any of our builds. Put on one zero, their energies agreed within 0.13 meV per atom in nine of ten, but about one magnetic run in fifty ended in another state."}, "notes": ["A learned potential took the relaxation's first steps, and DFT finished it. No distortion of lower symmetry was looked for, except any that an order of spins or orbitals brings, so the crystal may be unstable against one.", "The values with spin–orbit coupling rest on a further run, with no atom moved. All the others leave it out.", "The hull is built from a list of measured and predicted phases of these elements, in the same method. Most of those were relaxed by a learned potential and then loosely by DFT, which in a few left the potential's cell as it was.", "In our tests the cohesive energies of 22 transition metals missed by 0.4 eV per atom on average, and a compound carries its elements' errors in proportion.", "A label such as Se1 counts that element's sites, in the structure's order.", "The formation energy is relative to fcc Pt, ω-Ti (lower in r²SCAN+rVV10 than its usual form) and trigonal Se.", "Our list of phases has no other structure of this formula, so none was compared."], "caution": "Some of these results are doubtful; see the notes after them.", "values": {"formation_energy_eV_per_atom": -0.968, "energy_above_hull_meV_per_atom": 48, "cohesive_energy_eV_per_atom": 4.54, "band_gap_eV": 0.0, "states_at_fermi_level_per_eV_per_atom": 0.05, "unenhanced_sommerfeld_coefficient_mJ_per_K2_per_mol_of_atoms": 0.12, "density_g_per_cm3": 6.23, "volume_Å3_per_atom": 22.64, "magnetic_order": "none", "formation_energy_with_spin_orbit_eV_per_atom": -0.965, "band_gap_with_spin_orbit_eV": 0.0, "states_at_fermi_level_with_spin_orbit_per_eV_per_atom": 0.07, "dimensions_of_bonding": 2, "is_polar": false, "nearest_neighbours_Å": {"Pt–Se": 2.51, "Ti–Se": 2.54}, "neighbours": {"Pt": "6 Se (4 at 2.51 and 2 at 2.53 Å) [PtSe₆ octahedron]", "Ti": "6 Se (1 at 2.54, 3 at 2.56 and 2 at 2.57 Å) [TiSe₆ octahedron]", "Se1": "1 Pt at 2.53 Å and 2 Ti at 2.56 Å", "Se2": "3 Ti (1 at 2.54 and 2 at 2.57 Å)", "Se3": "2 Pt at 2.51 Å and 1 Ti at 2.56 Å"}, "shortest_distances_of_other_pairs_Å": {"Ti–Ti": 3.53, "Pt–Ti": 3.54, "Pt–Pt": 3.61}, "lowest_mixture_of_other_formulas": [{"formula": "TiSe2", "space_group": "P-3m1", "share_of_atoms": 0.667, "formation_energy_eV_per_atom": -1.304, "structure_is_from": "the Materials Project"}, {"formula": "PtSe2", "space_group": "P-3m1", "share_of_atoms": 0.333, "formation_energy_eV_per_atom": -0.443, "structure_is_from": "the Materials Project"}], "energy_above_that_mixture_meV_per_atom": 48}, "structure": {"cell": {"a": 15.911, "b": 3.608, "c": 7.442, "beta": 107.48}, "sites": [["Pt", "2a", 0, 0, 0], ["Ti", "4i", 0.3313, 0, 0.6705], ["Se", "4i", 0.1663, 0, 0.0839], ["Se", "4i", 0.1642, 0, 0.5714], ["Se", "4i", 0.4995, 0, 0.7646]], "relaxed_in": "r²SCAN+rVV10", "before_relaxation": {"source": "a calculated one from the Alexandria database", "space_group": "C2/m", "cell": {"a": 16.818, "b": 3.634, "c": 7.901, "beta": 112.24}, "sites": [["Pt", "2a", 0, 0, 0], ["Ti", "4i", 0.3303, 0, 0.6718], ["Se", "4i", 0.1631, 0, 0.0919], ["Se", "4i", 0.1678, 0, 0.5605], ["Se", "4i", 0.4946, 0, 0.7723]]}}, "notes_on_the_results": {"notes": ["The states at the Fermi level are averaged over about 0.1 eV. Its bands overlap so little that this average may be what gives it most of them, so they and the Sommerfeld coefficient are only rough.", "Through its 6 Se, Pt shares edges with 2 Pt and 4 Ti. Through its 6 Se, Ti shares edges with 2 Pt and 4 Ti.", "The strongest bonds, judged by their lengths, form layers, and the shortest contact between those is Se–Se at 3.73 Å.", "No lower state came from starting with parallel spins.", "It has no gap, as the valence and conduction bands overlap, by at least 0.03 eV.", "With spin–orbit coupling it has no gap, as the valence and conduction bands overlap by at least 0.07 eV. Without it there is none, as they overlap by at least 0.03 eV. The two overlaps come from different k-points, so a change in them needn't all be the coupling's.", "Its bands, in r²SCAN+rVV10, touch or overlap only slightly, and that functional can close a real gap."]}, "run_times": {"relaxation_and_ground_state": ["The learned potential PET-MAD, first guess at the structure, which DFT may not use (9 atoms): 12 s on 4 vCPUs (AMD EPYC).", "r²SCAN+rVV10 single point, 2 runs (9 atoms): 13 s (60 k-points, spin-polarised) and 16 s (160 k-points, light settings) on 4 vCPUs (AMD EPYC).", "r²SCAN+rVV10 single point, 2 runs (9 atoms, 160 k-points, spin-polarised, light settings): 8 to 9 s each on 16 vCPUs (AMD EPYC).", "r²SCAN+rVV10 relaxation, 2 runs (9 atoms): 17 s (200 k-points, 8 steps) and 23 s (450 k-points, 3 steps) on 16 vCPUs.", "r²SCAN+rVV10 single point with band energies, 2 runs (9 atoms, 240 k-points): 8 s (bands at 36 k-points) and 13 s (bands at 333 k-points) on 16 vCPUs (AMD EPYC).", "r²SCAN+rVV10 single point with density of states (9 atoms, 96 k-points, 768-point k-mesh for the density of states): 16 s on 16 vCPUs (AMD EPYC).", "r²SCAN+rVV10+SOC single point with density of states (9 atoms, 96 k-points, 768-point k-mesh for the density of states): 3.1 min on 16 vCPUs (AMD EPYC).", "r²SCAN+rVV10+SOC single point with band energies (9 atoms, 96 k-points, bands at 13 k-points): 15 s on 16 vCPUs (AMD EPYC).", "Together these used 81 vCPU-minutes."]}}